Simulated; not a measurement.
{"formula": "NaBeVS3", "space_group": "Cmcm", "property": "effective masses", "method": {"name": "r²SCAN without spin–orbit coupling or phonons, as the bare bands' conductivity masses, averaged over each edge's carriers at 300 K", "program": "The DFT code and BoltzTraP2 26.3.1", "known_error": "We have no test on magnets, whose masses depend strongly on the functional."}, "notes": ["A carrier's mass is the harmonic mean over directions.", "The distance to the next band is the least at one k-point, among the states within 0.1 eV of the edge.", "The moments are held in their order, which a real crystal may have lost at 300 K. Another order, even of nearly the same energy, can halve or double a heavy mass.", "Coordinates of k are in the reciprocal axes of the conventional cell.", "The remaining notes are on the crystal's structure and ground state.", "r²SCAN can choose the wrong magnetic order, or give one to a crystal that really has none."], "caution": "Some of these results are doubtful; see the notes after them.", "structure": {"cell": {"a": 3.482, "b": 12.714, "c": 9.563}, "sites": [["Na", "4c", 0, 0.2542, 0.25], ["Be", "4c", 0, 0.5332, 0.25], ["V", "4a", 0, 0, 0], ["S", "4c", 0, 0.9342, 0.25], ["S", "8f", 0, 0.3766, 0.5676]], "relaxed_in": "r²SCAN", "starting_structure": "a calculated one from the Open Quantum Materials Database"}, "values": {"electron_mass_mₑ": 2.2, "electron_masses_by_direction_mₑ": {"along b": 1.2, "along a": 2.0, "along c": 33}, "electron_density_of_states_mass_mₑ": 2.7, "effective_density_of_conduction_states_at_300_K_per_cm3": 1.1e+20, "conduction_bottom_at": "Γ", "distance_to_the_next_conduction_band_of_its_spin_eV": 0.83, "hole_mass_mₑ": 1.8, "hole_masses_by_direction_mₑ": {"along a": 0.79, "along c": 4.1, "along b": 6.2}, "hole_density_of_states_mass_mₑ": 4.5, "effective_density_of_valence_states_at_300_K_per_cm3": 2.4e+20, "valence_top_at": "near k = (0.13, 0, 0.5)", "distance_to_the_next_valence_band_of_its_spin_eV": 0.17}, "ground_state": {"method": "r²SCAN", "program": "dft", "energy_above_hull_meV_per_atom": 58, "magnetic_order": "antiferromagnetic"}, "notes_on_the_results": {"notes": ["HSE06 puts the valence top at Γ, so the holes' masses may differ from these.", "The gap of these bands, 0.34 eV, is well under HSE06's, 1.81, but HSE06 can overstate the gaps of such compounds, so either may be the nearer.", "The real crystal may be a metal, without these band edges.", "The remaining notes are on the crystal's structure and ground state.", "Without a U, the gap in r²SCAN of a compound with moments on an open d shell can be several times too narrow."]}, "run_times": {"this_property": ["r²SCAN single point with band energies, 6 runs (12 atoms, 180 k-points, spin-polarised): from 14 s (bands at 85 k-points) to 35 s (bands at 320 k-points) on 16 vCPUs (Intel Xeon), summing to 2.3 min.", "BoltzTraP2, band interpolation and Boltzmann transport (12 atoms, 6 bands, 601 irreducible k-points): 12 s on 4 vCPUs (AMD EPYC).", "Together these used 38 vCPU-minutes."]}}